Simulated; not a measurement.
{"formula": "CsBiSeS", "space_group": "R3m", "property": "refractive index and optical absorption", "method": {"name": "r²SCAN with spin–orbit coupling, by independent particles, with the shift that would give HSE06's gap without the coupling, and without excitons, local fields or phonons", "program": "dft", "known_error": "In our tests it missed 15 measured gaps of compounds of Tl, Pb or Bi by 0.4 eV on average, mostly too low, and eight refractive indices were 4% too high."}, "notes": ["Each transition is smeared by 0.1 eV, which limits how well an onset is placed.", "The remaining notes are on the crystal's structure and ground state.", "Without spin–orbit coupling, the gap in r²SCAN+rVV10 of a compound of Pb, Bi or Po can be far wider than the real one, as it is in PbTe and Bi₂Te₃.", "With spin–orbit coupling a gap in r²SCAN+rVV10 is usually too narrow, so it needn't be nearer the real one than the gap without."], "values": {"refractive_index_at_long_wavelengths": 2.96, "electronic_permittivity": 8.78, "refractive_index_at_589_nm": 3.73, "refractive_index_at_589_nm_by_polarisation": {"across c": 3.96, "along c": 3.22}, "birefringence_at_long_wavelengths": 0.301, "birefringence_at_589_nm": 0.738, "abbe_number": null, "onset_of_direct_absorption_at_1_per_μm_eV": 1.74, "onset_above_band_gap_eV": 0.46, "onset_of_direct_absorption_at_10_per_μm_eV": 2.02, "direct_absorption_at_589_nm_per_μm": 14, "efficiency_of_an_ideal_solar_cell_0.5_μm_thick_by_direct_absorption_percent": 19.1}, "structure": {"cell": {"a": 4.227, "c": 24.643}, "sites": [["Cs", "3a", 0, 0, 0], ["Bi", "3a", 0, 0, 0.4937], ["Se", "3a", 0, 0, 0.2276], ["S", "3a", 0, 0, 0.7654]], "relaxed_in": "r²SCAN+rVV10", "starting_structure": "a calculated one from the Open Quantum Materials Database"}, "ground_state": {"method": "r²SCAN+rVV10", "program": "dft", "energy_above_hull_meV_per_atom": 3, "magnetic_order": "none"}, "notes_on_the_results": {"notes": ["Every transition is moved up by 0.33 eV, which without the coupling would make the least direct gap 2.24 eV, as in HSE06. The coupling narrows r²SCAN's least direct gap by 0.56 eV, to 1.36 eV, which the shift makes 1.69 eV. It narrows r²SCAN's band gap by 0.55 eV, and the same change turns the 1.83 eV in HSE06 into 1.28 eV.", "Some polarisation reaches 1 per μm at 1.72 eV, and at 1.85 eV all of them do, a spread of 0.13 eV. By axis, it is first reached at 1.72 eV across c and 1.85 eV along c.", "Up to 9 eV, the mean ε₂, smoothed by 0.1 eV, has peaks of 13 at 3.4 eV and 11 at 5.2 eV.", "Light of 589 nm lies above the direct gap, so the index there is the real part of a complex one, which we haven't tested and which can change fast with the wavelength. The mean index doesn't rise from 656 nm to 486, where it is 3.71 and 3.58, so it has no Abbe number.", "Sunlight (AM1.5G) offers 36.5 mA/cm² above the band gap of 1.28 eV, of which a film 500 nm thick on a mirror, with no reflection at its front, absorbs 21.5 by direct transitions. With only the radiative loss of a perfect absorber with that gap, a film's efficiency would be 19.1%. With so indirect a gap a real film also absorbs with a phonon's help, as silicon does, and could be far more efficient.", "Without the coupling, by the same functional and shift, absorption would reach 1 per μm at 2.42 eV, which is 0.59 eV above its band gap of 1.83 eV; the spread between polarisations would be 0.10 eV; the index at 589 nm would be 3.22; a film's efficiency would be 10.9%."]}, "run_times": {"this_property": ["r²SCAN single point, 2 runs (4 atoms): 8 s (100 k-points) and 13 s (392 k-points) on 4 vCPUs (Intel Xeon).", "r²SCAN single point with band energies, 3 runs (4 atoms, 100 k-points): from 8 s (bands at 8 k-points) to 11 s (bands at 51 k-points) on 4 vCPUs (Intel Xeon), summing to 28 s.", "HSE06 single point with band energies (4 atoms, 100 k-points, bands at 4 k-points): 31 s on 16 vCPUs (Intel Xeon).", "r²SCAN+SOC single point with band energies (4 atoms, 100 k-points, with a search for the band edges over many further k-points): 5 s on 16 vCPUs (Intel Xeon).", "r²SCAN+SOC single point with independent-particle optics (4 atoms, 392 k-points, 25,088-point k-mesh for the optics, 92 bands): 7.1 min on 16 vCPUs (Intel Xeon).", "r²SCAN single point with independent-particle optics (4 atoms, 392 k-points, 25,088-point k-mesh for the optics, 46 bands): 71 s on 16 vCPUs (Intel Xeon).", "r²SCAN single point with independent-particle optics (4 atoms, 196 k-points, 46 bands, k·p interpolation between the k-points): 15 s on 4 vCPUs (Intel Xeon).", "Together these used 2.4 vCPU-hours."]}}